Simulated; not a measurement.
{"formula": "CaY2", "space_group": "I4/mmm", "property": "relaxed structure and formation energy", "method": {"name": "r²SCAN", "program": "dft", "known_error": "On alloys and other crystals with few anions or none in our tests, it missed measured formation enthalpies by 0.05 eV per atom and volumes by 1.5% on average. Its competing phases and elements may have used any of our builds. Put on one zero, their energies agreed within 0.13 meV per atom in nine of ten, but about one magnetic run in fifty ended in another state."}, "notes": ["A learned potential took the relaxation's first steps, and DFT finished it. No distortion of lower symmetry was looked for, except any that an order of spins or orbitals brings, so the crystal may be unstable against one.", "The hull is built from a list of measured and predicted phases of these elements, in the same method. Most of those were relaxed by a learned potential and then loosely by DFT, which in a few left the potential's cell as it was.", "In our tests the cohesive energies of 22 transition metals missed by 0.4 eV per atom on average, and a compound carries its elements' errors in proportion.", "The states at the Fermi level are averaged over about 0.1 eV.", "The formation energy is relative to fcc Ca and hcp Y (ferromagnetic in r²SCAN, unlike the real metal; the moments lower that metal by about 40 meV per Y atom).", "r²SCAN can give a metal moments that are too large, or that the real one lacks, and can choose the wrong order."], "values": {"formation_energy_eV_per_atom": 0.096, "energy_above_hull_meV_per_atom": 96, "cohesive_energy_eV_per_atom": 3.35, "band_gap_eV": 0.0, "states_at_fermi_level_per_eV_per_atom": 0.97, "unenhanced_sommerfeld_coefficient_mJ_per_K2_per_mol_of_atoms": 2.29, "density_g_per_cm3": 3.33, "volume_Å3_per_atom": 36.24, "magnetic_order": "ferromagnetic", "kind_of_order_is_decided_in_this_method": true, "net_moment_μB_per_formula_unit": 0.7, "dimensions_of_bonding": 3, "is_polar": false, "nearest_neighbours_Å": {"Y–Y": 3.47, "Ca–Ca": 3.78}, "neighbours": {"Ca": "4 Ca at 3.78 Å and 8 Y at 3.80 Å [cuboctahedron]", "Y": "8 Y (4 at 3.47 and 4 at 3.78 Å) and 4 Ca at 3.80 Å [cuboctahedron]"}, "lowest_mixture_of_other_formulas": [{"formula": "Y", "share_of_atoms": 0.667}, {"formula": "Ca", "share_of_atoms": 0.333}], "energy_above_that_mixture_meV_per_atom": 96}, "structure": {"cell": {"a": 3.78, "c": 15.215}, "sites": [["Ca", "2a", 0, 0, 0], ["Y", "4e", 0, 0, 0.3227]], "relaxed_in": "r²SCAN", "before_relaxation": {"source": "a calculated one from the Alexandria database", "space_group": "I4/mmm", "cell": {"a": 3.662, "c": 15.625}, "sites": [["Ca", "2a", 0, 0, 0], ["Y", "4e", 0, 0, 0.3239]]}}, "notes_on_the_results": {"notes": ["Another structure of this formula, one built by analogy in space group C2/m, lies 43 meV per atom below the crystal. That structure has a formation energy of 0.053 eV per atom and 35.8 Å³ per atom, and is listed with 6 atoms in its primitive cell. On its own mesh of k-points, that structure's gap is zero in r²SCAN."]}, "run_times": {"relaxation_and_ground_state": ["The learned potential PET-MAD, first guess at the structure, which DFT may not use (3 atoms): 12 s on 4 vCPUs (AMD EPYC).", "r²SCAN single point, 10 runs: from 7 s (3 atoms, 512 k-points, light settings) to 18 s (6 atoms, 256 k-points, spin-polarised, light settings) on 4 vCPUs, summing to 1.9 min.", "r²SCAN single point, 3 runs (spin-polarised, light settings): from 10 s to 14 s (both of those: 6 atoms, 288 k-points) on 16 vCPUs (AMD EPYC), summing to 36 s.", "r²SCAN relaxation (3 atoms, 400 k-points, spin-polarised, 7 steps): 21 s on 4 vCPUs (AMD EPYC).", "r²SCAN relaxation, 4 runs (spin-polarised): from 14 s (3 atoms, 1,944 k-points, 6 steps) to 26 s (6 atoms, 972 k-points, 3 steps) on 16 vCPUs, summing to 74 s.", "r²SCAN single point with band energies (3 atoms, 1,944 k-points, bands at 172 k-points, spin-polarised): 14 s on 16 vCPUs (AMD EPYC).", "Together these used 43 vCPU-minutes."]}}